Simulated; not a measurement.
{"formula": "BaNi2(PO4)2", "space_group": "R-3", "property": "shifts of the vibrations at Γ with pressure", "method": {"name": "harmonic modes at Γ, from force constants by displacements in r²SCAN+U, in cells with 2% less and more volume, with the shape and atoms relaxed, in the same magnetic order", "program": "The DFT code, with our own scripts for the modes and their slopes", "known_error": "We haven't tested a magnet's slopes against measurement, but in 14 insulators without moments, half of 62 measured slopes, all under 10 cm⁻¹ per GPa, were met within 0.4."}, "notes": ["A Grüneisen parameter is −d ln ν/d ln V, and a slope is that times the frequency over the bulk modulus, both at zero pressure and 0 K.", "In our tests, two codes' Grüneisen parameters differed by up to 0.15 for lines above 170 cm⁻¹, and mostly by up to 0.4 for those from 90 to 150, and none under 90 was compared. For a line near 90 cm⁻¹ that pressure softens fast, they were −5.9 and −4.4.", "Polar modes are taken at their transverse frequencies.", "The remaining notes are on the crystal's structure and ground state.", "In our tests on oxides of divalent Mn or Ni, the gap in r²SCAN with a U was mostly too narrow, by up to 1.8 eV.", "r²SCAN+U can choose the wrong magnetic order, or give one to a crystal that really has none."], "values": {"highest_mode_slope_cm-1_per_GPa": 6.6, "highest_mode_gruneisen_parameter": 0.4, "least_gruneisen_parameter_of_modes_from_50_cm-1": 0.0, "modes": [{"frequency_cm-1": 87, "symmetry": "Eu", "allowed_in": "infrared", "gruneisen_parameter": 3.9, "slope_cm-1_per_GPa": 4.8, "kinetic_energy_and_motion": "Ba 66%, Ni 17%"}, {"frequency_cm-1": 97, "symmetry": "Au", "allowed_in": "infrared", "gruneisen_parameter": 4.8, "slope_cm-1_per_GPa": 6.5, "kinetic_energy_and_motion": "Ba 68%, O 18%"}, {"frequency_cm-1": 175, "symmetry": "Ag", "allowed_in": "Raman", "gruneisen_parameter": 0.49, "slope_cm-1_per_GPa": 1.2, "kinetic_energy_and_motion": "Ni 91%"}, {"frequency_cm-1": 195, "symmetry": "Eg", "allowed_in": "Raman", "gruneisen_parameter": 1.2, "slope_cm-1_per_GPa": 3.3, "kinetic_energy_and_motion": "O 68%, P 17%"}, {"frequency_cm-1": 204, "symmetry": "Eg", "allowed_in": "Raman", "gruneisen_parameter": 1.4, "slope_cm-1_per_GPa": 4.0, "kinetic_energy_and_motion": "O 68%, Ni 16%, P 16%"}, {"frequency_cm-1": 207, "symmetry": "Eu", "allowed_in": "infrared", "gruneisen_parameter": 1.56, "slope_cm-1_per_GPa": 4.6, "kinetic_energy_and_motion": "O 91%; turns PO₄ groups"}, {"frequency_cm-1": 280, "symmetry": "Eg", "allowed_in": "Raman", "gruneisen_parameter": 1.15, "slope_cm-1_per_GPa": 4.6, "kinetic_energy_and_motion": "Ni 66%, O 34%"}, {"frequency_cm-1": 280, "symmetry": "Eu", "allowed_in": "infrared", "gruneisen_parameter": 0.68, "slope_cm-1_per_GPa": 2.7, "kinetic_energy_and_motion": "Ni 49%, O 42%"}, {"frequency_cm-1": 280, "symmetry": "Ag", "allowed_in": "Raman", "gruneisen_parameter": 0.5, "slope_cm-1_per_GPa": 2.0, "kinetic_energy_and_motion": "O 58%, P 42%; shifts PO₄ groups"}, {"frequency_cm-1": 322, "symmetry": "Au", "allowed_in": "infrared", "gruneisen_parameter": 0.52, "slope_cm-1_per_GPa": 2.4, "kinetic_energy_and_motion": "Ni 65%, O 21%; stretches Ni–O"}, {"frequency_cm-1": 381, "symmetry": "Ag", "allowed_in": "Raman", "gruneisen_parameter": 0.83, "slope_cm-1_per_GPa": 4.5, "kinetic_energy_and_motion": "O 91%; turns PO₄ groups"}, {"frequency_cm-1": 433, "symmetry": "Au", "allowed_in": "infrared", "gruneisen_parameter": 0.55, "slope_cm-1_per_GPa": 3.4, "kinetic_energy_and_motion": "O 100%; turns PO₄ groups"}, {"frequency_cm-1": 439, "symmetry": "Eg", "allowed_in": "Raman", "gruneisen_parameter": 0.49, "slope_cm-1_per_GPa": 3.0, "kinetic_energy_and_motion": "O 98%; bends PO₄ groups"}, {"frequency_cm-1": 465, "symmetry": "Eu", "allowed_in": "infrared", "gruneisen_parameter": 0.4, "slope_cm-1_per_GPa": 2.6, "kinetic_energy_and_motion": "O 94%; bends PO₄ groups"}, {"frequency_cm-1": 504, "symmetry": "Au", "allowed_in": "infrared", "gruneisen_parameter": 0.0, "slope_cm-1_per_GPa": 0.0, "kinetic_energy_and_motion": "O 76%, P 23%; bends PO₄ groups"}, {"frequency_cm-1": 560, "symmetry": "Ag", "allowed_in": "Raman", "gruneisen_parameter": 0.16, "slope_cm-1_per_GPa": 1.3, "kinetic_energy_and_motion": "O 87%; bends PO₄ groups"}, {"frequency_cm-1": 589, "symmetry": "Eu", "allowed_in": "infrared", "gruneisen_parameter": 0.17, "slope_cm-1_per_GPa": 1.4, "kinetic_energy_and_motion": "O 72%, P 27%; bends PO₄ groups"}, {"frequency_cm-1": 598, "symmetry": "Eg", "allowed_in": "Raman", "gruneisen_parameter": 0.23, "slope_cm-1_per_GPa": 1.9, "kinetic_energy_and_motion": "O 71%, P 28%; bends PO₄ groups"}, {"frequency_cm-1": 921, "symmetry": "Au", "allowed_in": "infrared", "gruneisen_parameter": 0.21, "slope_cm-1_per_GPa": 2.7, "kinetic_energy_and_motion": "O 95%; stretches P–O symmetrically"}, {"frequency_cm-1": 941, "symmetry": "Eg", "allowed_in": "Raman", "gruneisen_parameter": 0.24, "slope_cm-1_per_GPa": 3.2, "kinetic_energy_and_motion": "O 61%, P 39%; stretches P–O antisymmetrically"}, {"frequency_cm-1": 942, "symmetry": "Eu", "allowed_in": "infrared", "gruneisen_parameter": 0.24, "slope_cm-1_per_GPa": 3.1, "kinetic_energy_and_motion": "O 59%, P 41%; stretches P–O antisymmetrically"}, {"frequency_cm-1": 943, "symmetry": "Ag", "allowed_in": "Raman", "gruneisen_parameter": 0.25, "slope_cm-1_per_GPa": 3.4, "kinetic_energy_and_motion": "O 99%; stretches P–O symmetrically"}, {"frequency_cm-1": 1080, "symmetry": "Au", "allowed_in": "infrared", "gruneisen_parameter": 0.52, "slope_cm-1_per_GPa": 7.9, "kinetic_energy_and_motion": "O 60%, P 40%; stretches P–O antisymmetrically"}, {"frequency_cm-1": 1165, "symmetry": "Ag", "allowed_in": "Raman", "gruneisen_parameter": 0.4, "slope_cm-1_per_GPa": 6.6, "kinetic_energy_and_motion": "O 56%, P 44%; stretches P–O antisymmetrically"}], "bulk_modulus_GPa": 71, "percent_change_of_axes_for_1_percent_of_volume": {"a": 0.13, "c": 0.75}}, "structure": {"cell": {"a": 4.809, "c": 23.379}, "sites": [["Ba", "3a", 0, 0, 0], ["Ni", "6c", 0, 0, 0.1688], ["P", "6c", 0, 0, 0.4268], ["O", "6c", 0, 0, 0.362], ["O", "18f", 0.0088, 0.3111, 0.5517]], "relaxed_in": "r²SCAN+U (U = 2.4 eV on Ni)", "starting_structure": "a measured one from the Crystallography Open Database"}, "ground_state": {"method": "r²SCAN+U", "program": "dft", "energy_above_hull_meV_per_atom": 0, "magnetic_order": "antiferromagnetic"}, "notes_on_the_results": {"notes": ["A separate calculation of its harmonic spectrum, by frozen waves, found no imaginary mode at its own wavevectors."]}, "run_times": {"this_property": ["r²SCAN+U relaxation in a fixed cell, 5 runs (13 atoms, 256 k-points, spin-polarised): from 13 s (2 steps) to 37 s (5 steps) on 16 vCPUs (AMD EPYC), summing to 2.1 min.", "r²SCAN+U finite-difference Γ-point phonons with their ground state, 3 runs (13 atoms, 64 k-points, spin-polarised): 2.2 to 2.4 min each on 16 vCPUs (AMD EPYC), summing to 7.1 min.", "Together these used 2.5 vCPU-hours."]}}